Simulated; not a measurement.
{"formula": "BaAl2GeSi", "space_group": "P3m1", "property": "relaxed structure and formation energy", "method": {"name": "r²SCAN", "program": "dft", "known_error": "On alloys and other crystals with few anions or none in our tests, it missed measured formation enthalpies by 0.05 eV per atom and volumes by 1.5% on average. Its competing phases and elements may have used any of our builds. Put on one zero, their energies agreed within 0.13 meV per atom in nine of ten, but about one magnetic run in fifty ended in another state."}, "notes": ["A learned potential took the relaxation's first steps, and DFT finished it. No distortion of lower symmetry was looked for, except any that an order of spins or orbitals brings, so the crystal may be unstable against one.", "The hull is built from a list of measured and predicted phases of these elements, in the same method. Most of those were relaxed by a learned potential and then loosely by DFT, which in a few left the potential's cell as it was.", "The states at the Fermi level are averaged over about 0.1 eV.", "A label such as Al1 counts that element's sites, in the structure's order.", "The formation energy is relative to bcc Ba, fcc Al, diamond Ge and diamond Si.", "Our list of phases has no other structure of this formula, so none was compared."], "values": {"formation_energy_eV_per_atom": -0.41, "energy_above_hull_meV_per_atom": 23, "cohesive_energy_eV_per_atom": 3.96, "band_gap_eV": 0.0, "states_at_fermi_level_per_eV_per_atom": 0.09, "unenhanced_sommerfeld_coefficient_mJ_per_K2_per_mol_of_atoms": 0.22, "density_g_per_cm3": 3.95, "volume_Å3_per_atom": 24.54, "magnetic_order": "none", "dimensions_of_bonding": 3, "is_polar": true, "nearest_neighbours_Å": {"Al–Si": 2.56, "Al–Ge": 2.57, "Ba–Ge": 3.31}, "neighbours": {"Ba": "3 Ge at 3.31 Å and 3 Si at 3.34 Å", "Al1": "3 Si at 2.56 Å, 1 Ge at 2.63 Å and 3 Al at 3.09 Å", "Al2": "1 Si at 2.57 Å, 3 Ge at 2.57 Å and 3 Al at 3.09 Å", "Ge": "4 Al (3 at 2.57 and 1 at 2.63 Å) and 3 Ba at 3.31 Å", "Si": "4 Al (3 at 2.56 and 1 at 2.57 Å) and 3 Ba at 3.34 Å"}, "shortest_distances_of_other_pairs_Å": {"Ba–Al": 3.84}, "lowest_mixture_of_other_formulas": [{"formula": "BaAl2Ge2", "space_group": "Pnma", "share_of_atoms": 0.5, "formation_energy_eV_per_atom": -0.495, "structure_is_from": "the Materials Project"}, {"formula": "BaAl2Si2", "space_group": "Pnma", "share_of_atoms": 0.5, "formation_energy_eV_per_atom": -0.369, "structure_is_from": "the Materials Project"}], "energy_above_that_mixture_meV_per_atom": 23}, "structure": {"cell": {"a": 4.261, "c": 7.805}, "sites": [["Ba", "1a", 0, 0, 0], ["Al", "1b", "1/3", "2/3", 0.3781], ["Al", "1c", "2/3", "1/3", 0.6183], ["Ge", "1b", "1/3", "2/3", 0.7153], ["Si", "1c", "2/3", "1/3", 0.2885]], "relaxed_in": "r²SCAN", "before_relaxation": {"source": "a calculated one from the Open Quantum Materials Database", "space_group": "P3m1", "cell": {"a": 4.291, "c": 7.81}, "sites": [["Ba", "1a", 0, 0, 0], ["Al", "1b", "1/3", "2/3", 0.3739], ["Al", "1c", "2/3", "1/3", 0.6181], ["Ge", "1b", "1/3", "2/3", 0.7145], ["Si", "1c", "2/3", "1/3", 0.2865]]}}, "notes_on_the_results": {"notes": ["No moments survive from a start with parallel spins.", "It has no gap, as the valence and conduction bands overlap, by at least 0.24 eV."]}, "run_times": {"relaxation_and_ground_state": ["The learned potential PET-MAD, first guess at the structure, which DFT may not use (5 atoms): 13 s on 4 vCPUs (AMD EPYC).", "r²SCAN single point, 4 runs (5 atoms): from 7 s (320 k-points, light settings) to 10 s (320 k-points, spin-polarised, light settings) on 4 vCPUs (AMD EPYC), summing to 34 s.", "r²SCAN relaxation (5 atoms, 375 k-points, 6 steps): 14 s on 4 vCPUs (AMD EPYC).", "r²SCAN single point with band energies, 2 runs (5 atoms, 405 k-points): 7 s (bands at 21 k-points) and 15 s (bands at 202 k-points) on 4 vCPUs (AMD EPYC).", "r²SCAN single point with band energies (5 atoms, 405 k-points, bands at 718 k-points): 11 s on 16 vCPUs (AMD EPYC).", "Together these used 8.5 vCPU-minutes."]}}